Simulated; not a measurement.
{"formula": "MnAuS2", "space_group": "R-3m", "property": "band gap", "method": {"name": "HSE06, without phonons or spin–orbit coupling", "program": "dft", "known_error": "In our tests HSE06 and r²SCAN disagreed on which magnets are half-metals, as on Co₂MnSi and Co₂FeSi, and we have no test of one spin's gap against measurement."}, "notes": ["HSE06 exaggerates a metal's splitting of the spins, and can make a half-metal of one that really has no such gap, or no moments.", "The calculation keeps the crystal's symmetry, so it could miss a gap that needs orbitals or charges to order, or atoms to pair.", "The remaining notes are on the crystal's structure and ground state.", "Without a U, r²SCAN can turn an insulating sulfide or selenide with moments into a metal, as r²SCAN did GaV₄S₈ in our tests, though most such metals had no gap in HSE06 either.", "r²SCAN can give a metal moments that are too large, or that the real one lacks, and can choose the wrong order."], "caution": "The crystal's structure or ground state is in some doubt; see the notes after the results.", "values": {"band_gap_eV": 0.0, "gap_of_one_spin_eV": 2.38}, "structure": {"cell": {"a": 3.598, "c": 21.5}, "sites": [["Mn", "3a", 0, 0, 0], ["Au", "3b", 0, 0, 0.5], ["S", "6c", 0, 0, 0.3937]], "relaxed_in": "r²SCAN", "starting_structure": "a calculated one from the Alexandria database"}, "ground_state": {"method": "r²SCAN", "program": "dft", "energy_above_hull_meV_per_atom": 12, "band_gap_eV": 0.0, "band_gap_with_spin_orbit_eV": 0.0, "magnetic_order": "ferromagnetic", "kind_of_order_is_decided_in_this_method": false}, "notes_on_the_results": {"notes": ["It is a half-metal in HSE06: the minority spin has a gap of 2.38 eV, with the Fermi level about 0.6 eV above the gap's lower edge.", "In r²SCAN it is a half-metal too.", "The remaining notes are on the crystal's structure and ground state.", "The magnetic order is undecided, since the lowest states are too close to rank with confidence.", "The Mn ions lie on a symmetry axis and, by a rough count from the net moment, may have their d level partly filled, and no run started from a Jahn–Teller distortion that alternates from ion to ion. So r²SCAN could have missed a gap that needs such a distortion, or an order of the orbitals or charges."]}, "run_times": {"this_property": ["HSE06 single point with band energies, 2 runs (4 atoms, 256 k-points, bands at 3 k-points, spin-polarised): 32 to 38 s each on 16 vCPUs (AMD EPYC).", "PBEsol+U single point, 2 runs (4 atoms, 32 k-points, spin-polarised): 6 to 7 s each on 4 vCPUs (AMD EPYC).", "PBEsol+U search for the lowest filling of the orbitals (4 atoms, 32 k-points, spin-polarised, light settings): 3 s on 4 vCPUs (AMD EPYC).", "Together these used 20 vCPU-minutes."]}}